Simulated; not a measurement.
{"formula": "ZrPd3Zn2", "space_group": "P-3m1", "property": "relaxed structure and formation energy", "method": {"name": "r²SCAN", "program": "dft", "known_error": "On alloys and other crystals with few anions or none in our tests, it missed measured formation enthalpies by 0.05 eV per atom and volumes by 1.5% on average. Its competing phases and elements may have used any of our builds. Put on one zero, their energies agreed within 0.13 meV per atom in nine of ten, but about one magnetic run in fifty ended in another state."}, "notes": ["A learned potential took the relaxation's first steps, and DFT finished it. No distortion of lower symmetry was looked for, except any that an order of spins or orbitals brings, so the crystal may be unstable against one.", "The hull is built from a list of measured and predicted phases of these elements, in the same method. Most of those were relaxed by a learned potential and then loosely by DFT, which in a few left the potential's cell as it was.", "In our tests the cohesive energies of 22 transition metals missed by 0.4 eV per atom on average, and a compound carries its elements' errors in proportion.", "The states at the Fermi level are averaged over about 0.1 eV.", "A label such as Pd1 counts that element's sites, in the structure's order.", "The formation energy is relative to ω-Zr (lower in r²SCAN than its usual form), fcc Pd (ferromagnetic in r²SCAN, unlike the real metal; the moments lower that metal by about 10 meV per Pd atom) and hcp Zn.", "Our list of phases has no other structure of this formula, so none was compared."], "values": {"formation_energy_eV_per_atom": -0.622, "energy_above_hull_meV_per_atom": 43, "cohesive_energy_eV_per_atom": 4.11, "band_gap_eV": 0.0, "states_at_fermi_level_per_eV_per_atom": 0.5, "unenhanced_sommerfeld_coefficient_mJ_per_K2_per_mol_of_atoms": 1.17, "density_g_per_cm3": 9.64, "volume_Å3_per_atom": 15.54, "magnetic_order": "none", "dimensions_of_bonding": 3, "is_polar": false, "nearest_neighbours_Å": {"Pd–Zn": 2.53, "Zr–Pd": 2.73}, "neighbours": {"Zr": "8 Pd (1 at 2.73, 6 at 2.76 and 1 at 2.78 Å) and 6 Zn (3 at 3.11 and 3 at 3.19 Å)", "Pd1": "5 Zn (1 at 2.53, 3 at 2.66 and 1 at 2.95 Å), 3 Zr at 2.76 Å and 3 Pd at 3.07 Å", "Pd2": "7 Zn (1 at 2.64, 3 at 2.69 and 3 at 2.74 Å), 1 Zr at 2.73 Å and 6 Pd (3 at 3.06 and 3 at 3.07 Å)", "Pd3": "4 Zn (3 at 2.70 and 1 at 2.79 Å), 4 Zr (3 at 2.76 and 1 at 2.78 Å) and 3 Pd at 3.10 Å", "Zn1": "8 Pd (6 at 2.70 and 2 at 2.95 Å) and 6 Zr at 3.19 Å", "Zn2": "8 Pd (2 at 2.53 and 6 at 2.69 Å) [cube]", "Zn3": "8 Pd at 2.64 to 2.79 Å and 3 Zr at 3.11 Å"}, "shortest_distances_of_other_pairs_Å": {"Zn–Zn": 3.13}, "lowest_mixture_of_other_formulas": [{"formula": "ZrPd2Zn", "space_group": "Pmmn", "share_of_atoms": 0.667, "formation_energy_eV_per_atom": -0.7, "structure_is_from": "OQMD"}, {"formula": "PdZn", "space_group": "P4/mmm", "share_of_atoms": 0.333, "formation_energy_eV_per_atom": -0.596, "structure_is_from": "the Materials Project"}], "energy_above_that_mixture_meV_per_atom": 43}, "structure": {"cell": {"a": 4.433, "c": 10.958}, "sites": [["Zr", "2d", "1/3", "2/3", 0.1742], ["Pd", "2c", 0, 0, 0.2695], ["Pd", "2d", "1/3", "2/3", 0.4237], ["Pd", "2d", "1/3", "2/3", 0.9201], ["Zn", "1a", 0, 0, 0], ["Zn", "1b", 0, 0, 0.5], ["Zn", "2d", "1/3", "2/3", 0.6651]], "relaxed_in": "r²SCAN", "before_relaxation": {"source": "a calculated one from the Alexandria database", "space_group": "P-3m1", "cell": {"a": 4.469, "c": 11.112}, "sites": [["Zr", "2d", "1/3", "2/3", 0.1746], ["Pd", "2c", 0, 0, 0.2693], ["Pd", "2d", "1/3", "2/3", 0.4233], ["Pd", "2d", "1/3", "2/3", 0.9217], ["Zn", "1a", 0, 0, 0], ["Zn", "1b", 0, 0, 0.5], ["Zn", "2d", "1/3", "2/3", 0.6658]]}}, "notes_on_the_results": {"notes": ["No lower state came from starting with parallel or opposed spins."]}, "run_times": {"relaxation_and_ground_state": ["The learned potential PET-MAD, first guess at the structure, which DFT may not use (12 atoms): 10 s on 4 vCPUs (AMD EPYC).", "r²SCAN single point, 8 runs (12 atoms): from 14 s (256 k-points, light settings) to 37 s (243 k-points, spin-polarised, light settings) on 4 vCPUs (Intel Xeon), summing to 3.1 min.", "r²SCAN single point, 4 runs (24 atoms, 128 k-points, spin-polarised, light settings): 18 to 32 s each on 16 vCPUs (Intel Xeon), summing to 91 s.", "r²SCAN relaxation (12 atoms, 243 k-points, 6 steps): 12 s on 16 vCPUs (Intel Xeon).", "r²SCAN single point with band energies (12 atoms, 243 k-points, bands at 139 k-points): 26 s on 16 vCPUs (Intel Xeon).", "Together these used 48 vCPU-minutes."]}}